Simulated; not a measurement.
{"formula": "C6H7O2P", "space_group": "Pna2_1", "property": "band gap", "method": {"name": "HSE06, without phonons or spin–orbit coupling, but for the values that name the coupling", "program": "dft", "known_error": "In our tests on crystals of molecules or rare-gas atoms, HSE06's gap was 2 to 4.6 eV narrower than our G₀W₀'s and 3.8 narrower than one measured band gap, though 0.3 above one edge of absorption."}, "notes": ["HSE06's band edges were sought on its k-mesh, at points where the ground state's bands lie at or near their edges, and where its own levels pointed to a narrower gap. So a place that symmetry doesn't fix is usually taken from those bands, and is only rough.", "Coordinates of k are in the reciprocal axes of the conventional cell."], "values": {"band_gap_eV": 5.03, "gap_type": "indirect, but nearly direct", "valence_top_at": "near k = (0, 0.4, 0)", "conduction_bottom_at": "near k = (0.47, 0.5, 0.13)", "least_direct_gap_eV": 5.05, "least_direct_gap_at": "near k = (0.04, 0.43, 0.08)", "band_gap_with_spin_orbit_eV": 5.03}, "structure": {"cell": {"a": 7.548, "b": 5.393, "c": 14.938}, "sites": [["C", "4a", 0.0709, 0.2117, 0], ["C", "4a", 0.1189, 0.1856, 0.0893], ["C", "4a", 0.1189, 0.0301, 0.9379], ["C", "4a", 0.2151, 0.9792, 0.1167], ["C", "4a", 0.2105, 0.8188, 0.9663], ["C", "4a", 0.241, 0.2943, 0.5555], ["H", "4a", 0.0687, 0.0908, 0.2988], ["H", "4a", -0.0015, 0.3741, 0.978], ["H", "4a", 0.0835, 0.3285, 0.137], ["H", "4a", 0.1549, 0.5526, 0.2804], ["H", "4a", 0.1675, 0.1327, 0.5774], ["H", "4a", 0.256, 0.1751, 0.4185], ["H", "4a", 0.2409, 0.463, 0.6856], ["P", "4a", 0.0672, 0.0747, 0.8223], ["O", "4a", 0.0172, 0.3399, 0.8052], ["O", "4a", 0.2756, 0.4726, 0.2654]], "relaxed_in": "r²SCAN+rVV10", "starting_structure": "a measured one from the Crystallography Open Database"}, "ground_state": {"method": "r²SCAN+rVV10", "program": "dft", "energy_above_hull_meV_per_atom": 138, "band_gap_eV": 4.28, "magnetic_order": "none"}, "notes_on_the_results": {"notes": ["Spin–orbit coupling doesn't change the gap in r²SCAN on this structure, and so is taken not to change HSE06's.", "The remaining notes are on the crystal's structure and ground state.", "Its volume ends 7% smaller than in the measured structure from which it began. The calculation leaves out thermal and zero-point expansion."]}, "run_times": {"this_property": ["HSE06 single point with band energies (64 atoms, 8 k-points, bands at 8 k-points): 80 s on 16 vCPUs (Intel Xeon).", "r²SCAN single point (64 atoms, 18 k-points): 34 s on 4 vCPUs (Intel Xeon).", "r²SCAN single point (64 atoms, 64 k-points): 39 s on 16 vCPUs (Intel Xeon).", "r²SCAN single point with band energies, 3 runs (64 atoms, 18 k-points): from 11 s (bands at 24 k-points) to 39 s (bands at 37 k-points) on 16 vCPUs, summing to 81 s.", "r²SCAN+SOC single point with band energies (64 atoms, 18 k-points, with a search for the band edges over many further k-points): 94 s on 16 vCPUs (AMD EPYC).", "Together these used 81 vCPU-minutes.", "Of these, the runs added for a study of the band edges with spin–orbit coupling (methods run: r²SCAN, r²SCAN+SOC) used 59 vCPU-minutes.", "A calculation may also rest on runs that weren't added for it."]}}